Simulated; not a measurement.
{"formula": "Ba3AlF9", "space_group": "Pnma", "property": "point defect", "of": {"defect": "interstitial Al"}, "method": {"name": "r²SCAN supercell at one k-point, searched from several starting structures in PBEsol, relaxed in VASP, given its energies by single points in our DFT code, corrected for its size, and set against HSE06's band edges", "program": "VASP 6.6.1 for the supercells' structures, with our DFT code for their energies, our DFT code for the band edges and the permittivity, and pydefect 0.10.1 for the correction", "known_error": "This sort of defect wasn't checked systematically, but donors' levels deeper than 0.1 eV were 0.4 eV from measured ones on average, and anion vacancies' 0.6 eV; formation energies were 0.5 eV off for Schottky and Frenkel pairs, nearly all in halides, and a like calculation of neutral oxygen vacancies was 0.8 eV off. All those tests but the oxygen vacancies' had VASP's energies for the supercells, and not our DFT code's. The cells weren't relaxed again in our DFT code, which would usually change the energies only slightly. A capture's relaxation and emission peak are more sensitive to that."}, "notes": ["Charges from +3 to −3 were calculated, in a supercell of 104 atoms whose images lie 11.1 Å apart. There, at one mean-value k-point, away from Γ, VASP relaxed 25 defect structures with PBEsol, and then, with r²SCAN, the best at each charge that the defect held. A relaxation stops, often at its first step in the second functional, once it is predicted to gain under 4 meV more in the first or 8 meV in the second, and that gain is counted. One that runs out of steps may have up to 50 meV left. The size correction (after Kumagai and Oba) uses a static permittivity of 8 to 55 by axis.", "The remaining notes are on the crystal's structure and ground state.", "The gap of a halide in r²SCAN is typically 25 to 35% too narrow, by our tests."], "values": {"host_band_gap_eV": 8.95, "stable_charges": [3, 0, -1, -2, -3], "further_charges_may_be_stable": true, "transition_levels": [{"charges": "+3/0", "above_valence_band_eV": 6.4, "below_conduction_band_eV": 2.55}, {"charges": "0/-1", "above_valence_band_eV": 7.16, "below_conduction_band_eV": 1.79}, {"charges": "-1/-2", "above_valence_band_eV": 7.21, "below_conduction_band_eV": 1.74}, {"charges": "-2/-3", "above_valence_band_eV": 7.43, "below_conduction_band_eV": 1.52}], "formation_energy_with_fermi_level_at_valence_band_top_eV": {"+3": -14.8, "+2": -7.98, "+1": -1.94, "0": 4.39, "-1": 11.55, "-2": 18.76, "-3": 26.19}, "formation_energy_with_fermi_level_in_mid_gap_eV": -1.37, "growth_for_these_energies": {"favours_the_defect": "most", "chemical_potentials_from_elements_at_0_K_eV": {"Al": 0.0}, "in_equilibrium_with": ["the phases into which the crystal would decompose, in its place", "elemental Al"]}, "opposite_growth": {"chemical_potentials_from_elements_at_0_K_eV": {"Al": -12.82}, "in_equilibrium_with": ["the phases into which the crystal would decompose, in its place", "F₂ gas at 1000 K and 1 bar", "solid BaF₂ from the Materials Project", "solid Ba₃Al₂F₁₂ from the Materials Project"], "adds_to_formation_energy_eV": 12.82}, "unpaired_electrons": {"+3": 0, "0": 1, "-1": 2, "-2": 1, "-3": 0}, "capture_of_a_carrier": {"charge_before": 0, "captures": "hole", "zero_phonon_line_eV": 6.33, "relaxation_energy_eV": 1.17, "mean_phonon_energy_meV": null, "huang_rhys_factor": null, "classical_barrier_to_nonradiative_capture_eV": null, "emission_peak_if_radiative_eV": 5.17, "emission_width_at_300_K_eV": 0.66}}, "structure": {"cell": {"a": 10.072, "b": 5.543, "c": 14.835}, "sites": [["Ba", "4c", 0.053, 0.25, 0.1015], ["Ba", "4c", 0.1699, 0.25, 0.5429], ["Ba", "4c", 0.2653, 0.25, 0.8202], ["Al", "4c", 0.4788, 0.25, 0.1682], ["F", "4c", 0.1381, 0.25, 0.275], ["F", "4c", 0.3281, 0.25, 0.1011], ["F", "4c", 0.3601, 0.25, 0.6523], ["F", "8d", 0.0458, 0.0179, 0.4071], ["F", "8d", 0.0812, 0.5192, 0.7413], ["F", "8d", 0.1491, 0.0032, 0.9567]], "relaxed_in": "r²SCAN", "starting_structure": "a measured one from the Crystallography Open Database"}, "ground_state": {"method": "r²SCAN", "program": "our DFT code", "energy_above_hull_meV_per_atom": 8, "magnetic_order": "none"}, "notes_on_the_results": {"notes": ["Aligned by the mean electrostatic potential, HSE06's valence-band top lies 1.06 eV below r²SCAN's, and its conduction-band bottom 0.29 eV above r²SCAN's, whose gap is 7.61 eV with the supercell's settings. Unless it is said below, a deep level stays put while those edges move, so its depth changes by that edge's shift.", "The formation energies and levels are from single points in our DFT code with r²SCAN, at the same k-point, on the structures that VASP relaxed: the perfect cell's and the defect's at charges of +3, +2, +1, 0, −1, −2 and −3. The elements' energies are our DFT code's too, as the chemical potentials are. The structures, the spins, the orbitals that decide which states count and the relaxation that follows a capture are VASP's. So are r²SCAN's own gap and band edges above, and the energy by which the perfect crystal traps a carrier, which therefore compares only roughly with the energies here.", "The level (+3/0) takes more than one electron at once (negative U), and there the charge +2 lies 0.42 eV higher and +1 lies 0.06 eV higher.", "At a charge of +3, it has 6 F at 1.73 to 1.87 Å, and 2 F atoms have moved 1.5 Å towards it. At a charge of 0, with one unpaired electron and 52% of the atoms' spin on one Al and one Ba, it has 2 F at 1.79 to 1.99 Å, and one F atom has moved 1.4 Å off its site. At a charge of −1, with two unpaired electrons and 37% of the atoms' spin on one Al, it has 1 F at 1.85 Å, and one F atom has moved 1.8 Å away from it. At a charge of −2, with one unpaired electron and 36% of the atoms' spin on one Al, it has 1 F at 1.81 Å, and 4 F atoms have moved 1.6 to 2.0 Å off their sites. At a charge of −3, it has 1 F at 1.86 Å, and 4 F atoms have moved 1.6 to 2.0 Å off their sites.", "At a charge of +1 it or the atoms near it can rearrange, but the best such structure that was found misses being stable by 0.06 eV where it comes nearest: it has 4 F at 1.83 to 2.13 Å, and one F atom has moved 1.3 Å towards it.", "These energies put the crystal 8 meV per atom above its competing phases of other formulas, which is within the functional's error, so it is taken as level with them, which narrows the chemical potentials' range or fixes them.", "At a charge of 0 the defect can capture a hole from the valence-band top, which frees 6.33 eV. The atoms then rearrange, by 27.6 amu^½ Å in mass-weighted distance, and give 1.17 eV to phonons, so the emission peaks at 5.17 eV. Of that relaxation, 0.63 eV is the correction for the cell's size, mostly for the ions' polarisation beyond it. The motion and its forces are only those within the cell. An atom moves by 1.5 Å or more, so that distance is too long if a like site lies nearer. By the forces that set off that motion, the phonons' mean energy is 52 meV, and so the Huang–Rhys factor is 23. That makes the band 0.58 eV wide at half its height in the cold, and 0.66 eV at 300 K. The two states' parabolas cross 5.7 eV up, which is the classical barrier to capture without light. Any error in HSE06's gap passes into these energies. This capture is at the level (+1/0), 6.33 eV above the valence-band top and 2.62 eV below the conduction-band bottom. That isn't among the levels above, since the state at a charge of +1 misses being stable by 0.06 eV where it comes nearest. In that state, it has 4 F at 1.83 to 2.13 Å, and one F atom has moved 1.3 Å towards it. One pair of parabolas doesn't describe so long a move, so the phonons' energy, the Huang–Rhys factor and the barrier can't be trusted. The hole is taken from its band's edge, though by this method it first traps itself in this crystal, by 1.40 eV, which would lower the zero-phonon line by as much. In our tests in GaN, this method's emission peaks were 0.15 to 0.9 eV too low.", "At charges of −1, −2 and −3, besides the usual starting structures, three of the structures began with this Al in the void that it takes at a charge of +1, and two in other voids that were used for the positive charges. No such starting structure gave a lower state that holds its charge.", "F₂ is taken as no richer than at 1000 K and 1 bar, and all else is at 0 K. With the Fermi level less than 4.93 eV above the valence-band top, or less than 0.22 eV below the conduction-band bottom, its energy is below zero, so it would form until it had pushed the Fermi level back.", "The charges −1 and −2 are stable by 0.11 eV at most, which is within this method's error, so they may not all be stable. Each charge's spin was chosen at a k-point that splits degenerate levels, and in PBEsol unless another came close there, so a higher one may be the true one. Only its likeliest places were calculated, so a lower one may have been missed. Only the nearest neighbours are listed, so longer bonds may be left out. HSE06 often makes so wide a gap too narrow, by a few tenths of an eV or, in the widest, by over 2 eV, so levels may lie further from one edge or both than is given, and one just inside the true gap may be missed. The edges' error also passes into the formation energies of charged states, and of those with a shallow or localised carrier."]}, "run_times": {"this_property": ["Our DFT code, r²SCAN single point (52 atoms, 12 k-points): 26 s on 4 vCPUs (AMD EPYC).", "Our DFT code, HSE06 single point (52 atoms, 8 k-points): 2.5 min on 32 vCPUs (AMD EPYC).", "Our DFT code, r²SCAN single point with band energies (52 atoms, 30 k-points, bands at 4 k-points): 21 s on 16 vCPUs (AMD EPYC).", "Our DFT code, r²SCAN DFPT Γ-point phonons, permittivity and Born charges with their ground state (52 atoms, 12 k-points, further k-points of its own for the field's response): 3.6 min on 16 vCPUs (AMD EPYC).", "pydefect, finite-size charge corrections, 33 runs: 2 to 5 s each on 4 vCPUs, summing to 1.8 min.", "Our DFT code, r²SCAN single point, 8 runs (1 k-point): from 45 s (104 atoms) to 6.4 min (105 atoms, spin-polarised, charged cell) on 4 vCPUs (Intel Xeon), summing to 26 min.", "Its runs, timed or not, include those on the perfect crystal, and any on an element, but not those behind its hull of competing phases."]}}